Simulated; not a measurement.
{"formula": "BaAg2GeTeSe3", "space_group": "P1", "property": "orbital make-up of the electronic states", "method": {"name": "r²SCAN+rVV10, with Löwdin's projections of the states", "program": "our DFT code", "known_error": "In our tests on 61 crystals, our DFT code and VASP agreed within 0.05 eV on a centre and 1 point on a share nine times in ten, but another choice of orbitals often changes a share by 10 to 60% of itself, and typically moves a centre by 0.1 eV, or by 0.3 for an early metal's d and 0.7 for a metal's p."}, "notes": ["Our DFT code projects the states on free atoms' orbitals, made orthogonal by Löwdin's method, and our own script averages over energy, so counts and shares are approximate.", "A shell's centre is the mean energy of the middle 80% of its filled states, over all its element's atoms, and its marks are the means around their 10% and 90% points. Its count includes its share of the bonds, so a formally empty shell has one too.", "The shares of the highest filled and the lowest empty state are means over any states that are degenerate with them. Those within 0.3 eV can differ, since a flatter band nearby can outweigh that state.", "The rest of the states lies in shells that aren't named, such as most elements' outer s, or in no orbital, as between the atoms. Most metals' empty p shells aren't projected on, so their neighbours' counts and shares take in part of that weight.", "The empty d shell of Ba is projected on for the shares, and not for the counts.", "The d shell of Ba is wide enough to take in part of the neighbours' states, so its weight in the filled states can be too high.", "These states are calculated without spin–orbit coupling, which would split Ba 5p, Se 4p and Te 5p.", "The remaining notes are on the crystal's structure and ground state.", "r²SCAN+rVV10 puts Cu's and Ag's filled d levels too high, so such a compound's gap is typically 0.6 to 1.1 eV too narrow, and can close."], "values": {"filled_shells": {"Ag 4d": {"electrons_per_atom": 9.8, "centre_eV": -4.5, "lower_mark_eV": -5.4, "upper_mark_eV": -3.1}, "Ba 5p": {"electrons_per_atom": 6.0, "centre_eV": -13.93, "lower_mark_eV": -14.4, "upper_mark_eV": -13.3}, "Ge 4s": {"electrons_per_atom": 1.3, "centre_eV": -10.61, "lower_mark_eV": -15.0, "upper_mark_eV": -7.7}, "Ge 4p": {"electrons_per_atom": 2.3, "centre_eV": null, "lower_mark_eV": null, "upper_mark_eV": -3.2}, "Te 5s": {"electrons_per_atom": 1.8, "centre_eV": -11.71, "lower_mark_eV": -12.6, "upper_mark_eV": -7.2}, "Te 5p": {"electrons_per_atom": 4.7, "centre_eV": -3.18, "lower_mark_eV": -5.9, "upper_mark_eV": -1.5}, "Se 4p": {"electrons_per_atom": 4.8, "centre_eV": -3.52, "lower_mark_eV": -6.2, "upper_mark_eV": -1.7}}, "shares_within_0.3_eV_of_the_valence_band_top_percent": {"Se 4p": 49, "Te 5p": 22, "Ag 4d": 21, "Ge 4p": 1, "Ba 5d": 1, "Ge 4s": 1, "the rest": 5}, "shares_within_0.3_eV_of_the_conduction_band_bottom_percent": {"Se 4p": 30, "Ge 4s": 26, "Ba 5d": 18, "Te 5p": 12, "Ag 4d": 4, "Ge 4p": 1, "the rest": 9}, "shares_of_the_highest_filled_state_percent": {"Se 4p": 47, "Te 5p": 22, "Ag 4d": 20, "Ge 4s": 4, "Ba 5d": 3, "the rest": 4}, "shares_of_the_lowest_empty_state_percent": {"Se 4p": 33, "Ge 4s": 23, "Ba 5d": 19, "Te 5p": 10, "Ag 4d": 6, "the rest": 8}}, "structure": {"cell": {"a": 6.522, "b": 6.582, "c": 6.675, "alpha": 112.35, "beta": 114.11, "gamma": 100.65}, "sites": [["Ag", "1a", 0, 0, 0], ["Ag", "1a", 0.379, 0.3477, 0.0063], ["Ba", "1a", 0.2007, 0.6664, 0.531], ["Ge", "1a", 0.6655, 0.1412, 0.4871], ["Te", "1a", 0.0247, 0.5168, 0.9044], ["Se", "1a", 0.3093, 0.1692, 0.486], ["Se", "1a", 0.6575, 0.1313, 0.1251], ["Se", "1a", 0.7137, 0.8003, 0.5051]], "relaxed_in": "r²SCAN+rVV10", "starting_structure": "a calculated one from the Open Quantum Materials Database"}, "ground_state": {"method": "r²SCAN+rVV10", "program": "our DFT code", "energy_above_hull_meV_per_atom": 25, "magnetic_order": "none"}, "notes_on_the_results": {"notes": ["Part of Ge 4p lies far down, among the s bands, which pull its lower mark down to −13.8 eV, and can pull its centre too, which comes out at −6.51 eV, so neither is given as a value.", "Energies are from the valence-band top, and states are counted down to −12 eV, or −17 for Ba 5p, Ge 4s, Ge 4p, Te 5s, Te 5p and Se 4p. A shell may have gaps between its marks, so its centre is a mean and needn't be a level. Weight in a distant band can pull a mark far out, and the centre too.", "The highest energy at which Ba 5p holds most of the states is −13.79 eV, with no empty range between that and the next filled states."]}, "run_times": {"this_property": ["Our DFT code, r²SCAN+rVV10 single point with density of states, 2 runs (8 atoms, 6×6×6 k-mesh, 1,100-point k-mesh for the density of states): 86 to 97 s each on 16 vCPUs (AMD EPYC).", "Of these, the runs added for the analysis of the shells (methods run: r²SCAN+rVV10) used 26 vCPU-minutes.", "Of these, the runs added for the analysis of the band edges (methods run: r²SCAN+rVV10) used 23 vCPU-minutes.", "A calculation may also rest on runs that weren't added for it."]}}